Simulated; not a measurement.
{"formula": "Ti3RuTe6", "space_group": "R-3", "property": "Mössbauer parameters", "of": {"nucleus": "99Ru"}, "method": {"name": "r²SCAN", "program": "dft", "known_error": "In our tests its isomer shifts missed 11 measured ones by 0.06 mm/s on average, of a range of 1.9."}, "notes": ["The parameters are for atoms at rest. Velocities are for the γ ray of 89.4 keV. The coupling is eQVzz, for the excited level's tabulated quadrupole moment Q of +231 mb (Stone, IAEA, INDC(NDS)-0833, 2021).", "The hyperfine field rests on the calculated magnetic order, leaves out its orbital and dipolar parts, which can be as large, and isn't given as a value. In our tests on two oxides, with parallel spins, it was 0.9 and 2.9 times the measured one.", "The isomer shift is against Ru metal, from the density at the nucleus by a straight line that is fitted to the measured shifts of 11 sites. Four of those are complex ions, which we calculated in salts of our own choice. We haven't compared this nucleus's calculated couplings with measured ones.", "Spin–orbit coupling is left out, which can move the gradients at and beside Te. In our tests it moved some heavy elements' by next to nothing, and Bi's in Bi₂Se₃ by over half.", "The gradients are those of the magnetic state, whose order, uneven filling of the orbitals or slight distortion can give a site a gradient or an asymmetry that the structure's symmetry forbids.", "The remaining notes are on the crystal's structure and ground state.", "r²SCAN can give a metal moments that are too large, or that the real one lacks, and can choose the wrong order."], "structure": {"cell": {"a": 6.7, "c": 18.87}, "sites": [["Ti", "3a", 0, 0, 0], ["Ti", "6c", 0, 0, 0.3349], ["Ru", "3b", 0, 0, 0.5], ["Te", "18f", 0.0002, 0.3372, 0.4216]], "relaxed_in": "r²SCAN", "starting_structure": "a calculated one from the Open Quantum Materials Database"}, "values": {"sites": {"Ru": {"isomer_shift_mm_per_s": -0.78, "quadrupole_coupling_mm_per_s": 0.05, "Vzz_1e21_V_per_m2": 0.7, "asymmetry": 0, "Vzz_axis": "along c", "contact_hyperfine_field_T": null}}}, "ground_state": {"method": "r²SCAN", "program": "dft", "energy_above_hull_meV_per_atom": 65, "magnetic_order": "ferromagnetic"}, "notes_on_the_results": {"notes": ["At Ru the calculation gives a contact hyperfine field of −7.0 T, counted as positive along the crystal's net spin moment.", "By Löwdin's projections, Ru's d orbitals hold 7.55 electrons, and dxy + dx²−y² − (dxz + dyz)/2 − dz² is +0.09, with z along the axis of Vzz. These counts move charge from anions to cations, so they compare only between sites with like neighbours, and to about 0.03 electron. A positive imbalance makes Vzz more positive, but uneven p orbitals, which aren't counted, often outweigh it."]}, "run_times": {"this_property": ["r²SCAN single point with electric field gradients, 2 runs (10 atoms, spin-polarised): 64 s (800 k-points) and 97 s (12×12×12 k-mesh) on 16 vCPUs (AMD EPYC).", "r²SCAN single point (10 atoms, 8×8×8 k-mesh, spin-polarised): 51 s on 16 vCPUs (AMD EPYC).", "Together these used 57 vCPU-minutes."]}}